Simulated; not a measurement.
{"formula": "WB2", "space_group": "P6_3/mmc", "property": "lattice thermal conductivity", "of": {"temperature_K": 300}, "method": {"name": "the phonons' Boltzmann equation with three-phonon, four-phonon and isotope scattering but none by electrons, and wave-like tunnelling between branches, on forces from r²SCAN", "program": "The DFT code, phono3py 4.13 and FourPhonon 1.3, with our own scripts for the force constants", "known_error": "In our test on six metals, against the lattice's part in published calculations that have the electrons' scattering, three came within 15% and three were about 2 to 4 times too high, and four carbides and nitrides that we checked for their high values were 4 to 9 times too high."}, "notes": ["The conductivity is a mean over directions, for the perfect lattice as it is at 0 K, whether or not that survives to this temperature.", "The force constants were fitted to the forces in 62 randomly displaced supercells, without the long-range forces of Born charges, which need a gap.", "In r²SCAN the crystal has no gap, or one of under 0.1 eV. Heat that electrons carry, which is most of a good metal's, is left out, and so is their scattering of phonons. In our test, InAs, InSb and black phosphorus, whose calculated gaps are under 0.1 eV, came within 13% of their measured conductivities. Cu, TiC and θ-TaN came within 15% of the lattice's part in published calculations that have that scattering, but W was 4 times as high. Al was about 2 to 3.5 times as high as published even without it. TiN, HfN, TaC and NbC, which were checked for their high values, were 4 to 9 times as high as published lattice parts.", "The strongest bonds set the cubic forces' share, which says little of a loosely held atom.", "The carriers' medians are weighted by the heat that each mode carries, and that of the free path needn't be the product of the other two. These medians follow whichever modes still carry the heat, so more scattering can raise them.", "Branches are counted from the lowest at each wavevector.", "The phonons' mesh has 675 wavevectors, and a listed mode's share of the heat is that of all its equivalent wavevectors together. The modes nearest Γ also stand for the longer waves that the mesh misses, so their shares, and those of the lowest frequencies, depend on the mesh.", "The grains' walls are taken to scatter every phonon.", "The heat capacity and the diffusivity too are the vibrations' alone.", "The supercells' electrons are smeared by 0.2 eV, which weakens any anomaly that comes from the Fermi surface.", "Wavevectors q are in the reciprocal axes of the conventional cell.", "The values leave out spin–orbit coupling.", "The remaining notes are on the crystal's structure and ground state.", "A real form can lie above another if it is made at high pressure or temperature. DFT can also misrank two forms, as r²SCAN puts rutile above anatase, and hcp Co above bcc."], "structure": {"cell": {"a": 3.01, "c": 13.971}, "sites": [["W", "4f", "1/3", "2/3", 0.6354], ["B", "2b", 0, 0, 0.25], ["B", "2c", "1/3", "2/3", 0.25], ["B", "4f", "1/3", "2/3", 0.0232]], "relaxed_in": "r²SCAN", "starting_structure": "a measured one from the Crystallography Open Database"}, "values": {"conductivity_W_per_m_K": 71, "conductivity_by_axis_W_per_m_K": {"a": 82, "b": 82, "c": 49}, "isotopically_pure_conductivity_W_per_m_K": 84, "conductivity_in_100_nm_grains_W_per_m_K": 24, "lattice_thermal_diffusivity_mm2_per_s": 24, "isochoric_heat_capacity_MJ_per_m3_K": 2.92, "heat_carriers": {"median_free_path_nm": 230, "median_speed_km_per_s": 3.3, "median_lifetime_ps": 70, "percent_of_heat_capacity_that_carries_half_the_heat": 2.2}, "frequency_below_which_heat_is_carried_cm-1": {"50%": 110, "90%": 164}, "percent_of_heat_by_frequency_cm-1": {"0 to 40": 3, "40 to 60": 12, "60 to 80": 10, "80 to 100": 17, "100 to 120": 18, "120 to 140": 16, "140 to 160": 12, "160 to 180": 5, "180 to 200": 2, "over 200": 4}, "percent_of_heat_by_branch": {"1": 14, "2": 18, "3": 20, "4": 11, "5": 14, "6": 6, "7 to 36": 17}, "modes_that_carry_the_most_heat": [{"branch": 3, "at": "q = (1/15, 0, 0)", "equivalent_wavevectors": 6, "frequency_cm-1": 59, "speed_km_per_s": 6.6, "lifetime_ps": 180, "percent_of_heat": 6.8}, {"branch": 5, "at": "q = (1/15, 0, 1/3)", "equivalent_wavevectors": 12, "frequency_cm-1": 83, "speed_km_per_s": 6.4, "lifetime_ps": 73, "percent_of_heat": 4.6}, {"branch": 5, "at": "q = (1/15, 1/15, 1/3)", "equivalent_wavevectors": 12, "frequency_cm-1": 111, "speed_km_per_s": 5.3, "lifetime_ps": 110, "percent_of_heat": 3.7}, {"branch": 3, "at": "q = (1/15, 1/15, 0)", "equivalent_wavevectors": 6, "frequency_cm-1": 97, "speed_km_per_s": 5.4, "lifetime_ps": 150, "percent_of_heat": 2.8}, {"branch": 5, "at": "q = (2/15, 0, 1/3)", "equivalent_wavevectors": 12, "frequency_cm-1": 121, "speed_km_per_s": 4.9, "lifetime_ps": 91, "percent_of_heat": 2.5}, {"branch": 2, "at": "q = (2/15, 1/15, 1/3)", "equivalent_wavevectors": 24, "frequency_cm-1": 97, "speed_km_per_s": 3.4, "lifetime_ps": 98, "percent_of_heat": 2.4}, {"branch": 1, "at": "q = (1/15, 0, 0)", "equivalent_wavevectors": 6, "frequency_cm-1": 37, "speed_km_per_s": 4.2, "lifetime_ps": 120, "percent_of_heat": 1.8}, {"branch": 1, "at": "q = (1/15, 0, 1/3)", "equivalent_wavevectors": 12, "frequency_cm-1": 48, "speed_km_per_s": 4.0, "lifetime_ps": 70, "percent_of_heat": 1.7}], "heat_capacity_weighted_anharmonic_linewidth_percent_of_frequency": 0.28, "cubic_forces_at_classical_thermal_displacements_percent_of_harmonic": 13, "four_phonon_percent_of_heat_carrying_phonons_scattering": 3, "tunnelling_percent_of_conductivity": 0}, "ground_state": {"method": "r²SCAN", "program": "dft", "energy_above_hull_meV_per_atom": 34, "magnetic_order": "none"}, "notes_on_the_results": {"notes": ["The conductivity would be 4% higher without four-phonon scattering, and 6% lower in the relaxation-time approximation.", "Our own correction for the longest sound waves, which phono3py's mesh samples poorly, gives 10% of the conductivity.", "A separate calculation of its harmonic spectrum, by frozen waves, found no imaginary mode at its own wavevectors.", "The remaining notes are on the crystal's structure and ground state.", "The crystal lies 34 meV per atom above another structure of this formula, one from our own calculations in space group P6_3/mmc too but with its atoms arranged differently."]}, "run_times": {"this_property": ["Drawing of randomly displaced supercells: 1 s on 4 vCPUs (Intel Xeon).", "r²SCAN single point, 66 runs: from 10 s (36 atoms, 50 k-points) to 58 s (60 atoms, 105 k-points) on 16 vCPUs, summing to 21 min.", "phono3py and FourPhonon, phonon Boltzmann transport with three-phonon scattering and randomly sampled four-phonon processes, after a fit of force constants to given forces (12 atoms, 675 three-phonon q-points): 2.5 min on 16 vCPUs (AMD EPYC).", "Together these used 6.3 vCPU-hours."]}}